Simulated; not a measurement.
{"material": "YB₁₂ on InGaAs₂(110)", "family": "metallic compounds on III–V and II–VI semiconductors", "design": {"semiconductor": "InGaAs2", "face": "(110)", "contact": "YB12"}, "name": "YB₁₂ on InGaAs₂(110)", "semiconductor": "InGaAs2", "semiconductor_face": "(110)", "contact": "YB12", "contact_structure": "relaxed from COD 2310102", "contact_space_group": "Fm-3m", "spin": "none, so any magnetic order is left out", "terminating_element": null, "segregated_element": null, "method": "Periodic cells of alternating semiconductor and contact, each with two interfaces and its own orientation of the contact, which takes the strain. The learned potential PET-MAD chose each cell's endings and arrangement. Our DFT code then relaxed all but the semiconductor's middle in r²SCAN (with that build's own PAW datasets, at 480 eV). That build's own runs of the bulk crystals set its energies and levels against tables of the crystals' lattices, energies of formation and HSE06 band edges. Those tables and the comparison with measurements were made beforehand, with older builds of our DFT code. A barrier joins r²SCAN's Fermi level to the bulk's HSE06 band edges through the electrostatic potential in that middle, with spin–orbit coupling in the valence edge. It and the interface energy are means of the cell's two interfaces. The interface energy is against the bulk semiconductor and the strained contact, whose strain energy is the learned potential's, at the chemical potentials given, which are in the middle of any range that is left free, and against the pure element for any added atoms. That with no reservoir has each cell at the potentials that favour it least, of those that the two crystals allow with the difference between the two mixed elements held as given. A relaxation has settled once its forces are under 0.12 eV/Å and the next step promises under 0.03 eV, or once they are under 0.35 eV/Å and two steps have gained under 0.03 eV.", "check_against_measurements": {"summary": "This method failed its comparison with measurements on such contacts. Against 47 published barriers of cleanly laid contacts on III–V crystals, nearly all pure metals and two on an antimony-covered face, it was 0.30 eV off (root mean square), and 0.19 eV too low on average. The difference between two contacts on one crystal was 0.22 eV off, which is worse than the 0.17 eV of predicting none, though the difference between two semiconductors under one metal did beat that. These compounds, the ordered alloys and interface energies are unchecked. So these values are this method's, and aren't known to be a real contact's.", "properties": {}}, "notes": ["with one cell, the barrier is that of the arrangement found, and another search could give a different one", "arsenic's chemical potential is against its layers as r²SCAN relaxed them, which lie much further apart than in grey arsenic", "every interface is clean and at 0 K; the search lets the outer 3 to 4 Å of each crystal mix, which for a reactive metal can take up most or all of the contact, as that may be only 11 Å thick", "the search is short and can miss the lowest arrangement, and the barriers have no image lowering or band bending", "the k-mesh is shifted to leave out the zone's centre, so states at a band's very edge aren't sampled; a negative barrier means that the Fermi level lies in the band, and its size is rough", "VASP supplied the band edges' small steps from the k-mesh to the true extrema, and the spin–orbit shift", "the two mixed elements' chemical potentials differ as the energies of formation of InAs and GaAs do, or as nearly as the contact allows", "InGaAs₂ is an ordered crystal, which stands for the alloy with equal parts"], "caution": "Some of these results are doubtful; see the notes after them.", "electron_barrier_eV": -0.22, "hole_barrier_eV": 0.74, "hse06_band_gap_eV": 0.52, "interface_energy_J_per_m2": null, "interface_energy_with_no_reservoir_J_per_m2": null, "values_are": "means over the cells", "cells_without_a_result": 0, "barrier_standard_error_eV": 0.29, "barrier_standard_error_is": "from the difference between a cell's two interfaces", "chemical_potentials_against_the_elements_eV": {"In": -0.36, "Ga": -0.49, "As": -0.36, "Y": -1.74, "B": -0.14}, "cells": [{"contact_face": "(110)", "contact_strains_percent": [-3.2, -3.9], "area_angstrom2": 73.8, "formula": "As42B107Ga21In20Y11", "electron_barrier_eV": -0.22, "hole_barrier_eV": 0.74, "interface_energy_J_per_m2": null, "rough_electron_barriers_at_the_semiconductors_upper_and_lower_faces_from_the_field_in_its_middle_eV": [0.07, -0.51], "k_mesh": [4, 4, 1], "largest_force_eV_per_angstrom": 0.071, "relaxation_settled": true, "thickest_mixed_layer_angstrom": 0.0, "contact_atoms": 118, "contact_atoms_over_3.6_angstrom_from_the_semiconductors": 73, "structure_from_the_learned_potential": {"lattice_angstrom": [[4.154, 5.92, 0.0], [-8.308, 5.92, 0.0], [0.284, 0.537, 41.736]], "species": ["Y", "Y", "B", "B", "B", "B", "B", "B", "B", "B", "B", "B", "B", "B", "B", "B", "B", "B", "B", "B", "B", "B", "B", "B", "B", "B", "Y", "Y", "B", "B", "Y", "In", "As", "In", "As", "As", "As", "As", "Ga", "As", "Ga", "Ga", "As", "In", "As", "In", "As", "In", "Ga", "Ga", "Ga", "As", "As", "As", "As", "In", "As", "In", "As", "In", "Ga", "As", "Ga", "As", "Ga", "As", "As", "In", "As", "In", "As", "In", "Ga", "As", "Ga", "As", "Ga", "As", "As", "In", "As", "In", "As", "In", "Ga", "As", "Ga", "As", "Ga", "As", "As", "As", "As", "In", "In", "In", "Ga", "Ga", "Ga", "As", "As", "As", "As", "In", "In", "As", "As", "In", "Ga", "Ga", "As", "As", "Ga", "As", "B", "B", "B", "B", "B", "B", "B", "B", "B", "B", "B", "Y", "Y", "B", "B", "B", "B", "B", "B", "B", "B", "B", "B", "B", "B", "B", "B", "B", "B", "B", "B", "B", "B", "B", "B", "Y", "Y", "B", "B", "B", "B", "B", "B", "B", "B", "B", "B", "B", "B", "B", "B", "B", "B", "B", "B", "B", "B", "B", "B", "B", "B", "Y", "Y", "B", "B", "B", "B", "B", "B", "B", "B", "B", "B", "B", "B", "B", "B", "B", "B", "B", "B", "B", "B", "B", "B", "B", "B"], "cartesian_positions_angstrom": [[1.895, 4.686, -17.732], [-2.266, 7.63, -17.691], [-1.587, 2.707, -17.344], [-2.94, 3.678, -17.294], [-7.104, 6.66, -17.237], [-5.732, 5.677, -17.224], [-0.198, 6.163, -17.051], [-4.348, 9.095, -17.007], [-0.094, 3.283, -16.63], [-1.632, 9.968, -16.588], [1.332, 2.361, -16.625], [-2.872, 5.288, -16.56], [3.87, 6.032, -16.606], [-0.241, 8.979, -16.524], [2.5, 7.065, -16.526], [-4.266, 6.302, -16.463], [-0.021, 4.858, -16.009], [-4.479, 10.39, -15.959], [-1.414, 5.847, -15.922], [-3.07, 9.364, -15.91], [1.001, 6.442, -15.903], [-0.406, 7.384, -15.815], [-4.187, 7.899, -15.791], [-5.582, 8.922, -15.796], [-4.327, 4.679, -15.737], [-0.059, 1.662, -15.779], [-6.595, 5.726, -14.76], [-2.051, 3.315, -14.873], [-0.199, 5.938, -14.678], [-4.266, 9.315, -14.626], [2.408, 5.58, -14.067], [1.115, 2.639, -13.736], [-4.276, 4.462, -13.599], [-1.8, 8.326, -13.709], [-0.302, 4.772, -12.998], [-4.097, 9.759, -12.642], [2.118, 7.423, -11.734], [-6.274, 7.259, -11.558], [-4.163, 5.902, -11.493], [-2.032, 7.172, -11.373], [-4.189, 11.871, -11.267], [0.156, 6.044, -11.015], [-4.17, 4.543, -9.433], [-2.051, 2.983, -9.481], [-4.18, 10.495, -9.245], [-6.192, 8.844, -9.387], [0.058, 4.514, -9.175], [-2.119, 8.909, -9.384], [-4.137, 5.898, -7.284], [-4.171, 11.872, -7.213], [0.012, 5.963, -7.189], [2.077, 7.336, -7.338], [-2.078, 7.297, -7.304], [-6.215, 7.262, -7.297], [-4.154, 4.557, -5.193], [-2.077, 8.88, -5.193], [-4.154, 10.478, -5.193], [-6.231, 8.88, -5.193], [0.0, 4.557, -5.193], [-2.077, 2.96, -5.193], [-4.154, 5.92, -3.116], [-2.077, 7.283, -3.116], [-8.308, 5.92, -3.116], [-6.231, 7.283, -3.116], [0.0, 5.92, -3.116], [2.077, 7.283, -3.116], [-4.154, 4.557, -1.038], [-2.077, 8.88, -1.038], [-4.154, 10.478, -1.038], [-6.231, 8.88, -1.038], [0.0, 4.557, -1.038], [-2.077, 2.96, -1.038], [-4.154, 5.92, 1.038], [-2.077, 7.283, 1.038], [-8.308, 5.92, 1.038], [-6.231, 7.283, 1.038], [-0.0, 5.92, 1.038], [2.077, 7.283, 1.038], [-4.154, 4.557, 3.116], [-2.077, 8.88, 3.116], [-4.154, 10.478, 3.116], [-6.231, 8.88, 3.116], [0.0, 4.557, 3.116], [-2.077, 2.96, 3.116], [-4.154, 5.92, 5.193], [-2.077, 7.283, 5.193], [-8.308, 5.92, 5.193], [-6.231, 7.283, 5.193], [-0.0, 5.92, 5.193], [2.077, 7.283, 5.193], [-4.161, 4.536, 7.258], [-4.134, 10.479, 7.262], [-0.02, 4.545, 7.28], [-6.224, 8.9, 7.26], [-2.087, 2.947, 7.261], [-2.083, 8.857, 7.289], [-4.161, 5.906, 9.306], [-4.111, 11.874, 9.302], [-0.061, 5.921, 9.347], [2.052, 7.201, 9.29], [-6.181, 7.307, 9.353], [-2.117, 7.291, 9.416], [-4.193, 4.489, 11.35], [-6.124, 9.026, 11.319], [-2.118, 2.894, 11.296], [-0.039, 4.474, 11.376], [-4.07, 10.654, 11.428], [-2.143, 8.846, 11.546], [-4.239, 11.914, 13.572], [-4.004, 5.379, 13.579], [-1.826, 1.771, 13.666], [-2.586, 7.393, 13.757], [0.013, 4.02, 13.823], [-6.504, 8.261, 13.846], [-0.997, 6.999, 15.062], [0.883, 7.065, 15.042], [-3.453, 8.696, 15.115], [-3.961, 10.519, 15.116], [-4.654, 4.366, 15.271], [-5.145, 9.069, 15.281], [-0.131, 5.505, 15.28], [-0.229, 8.49, 15.504], [-2.279, 9.926, 15.518], [2.816, 4.731, 15.911], [1.453, 5.705, 16.004], [-2.1, 3.673, 16.044], [-6.222, 6.491, 16.091], [-1.29, 7.72, 16.61], [-2.653, 8.666, 16.635], [-4.254, 8.1, 16.748], [-1.309, 6.032, 16.755], [-4.152, 5.082, 16.856], [1.466, 7.237, 16.903], [0.075, 5.108, 16.96], [-4.167, 10.962, 17.027], [-5.435, 9.305, 17.04], [0.351, 2.053, 17.161], [-2.599, 10.239, 17.203], [0.171, 8.298, 17.191], [-4.205, 6.608, 17.714], [-2.724, 5.576, 17.73], [-1.272, 1.87, 17.766], [-0.035, 3.63, 17.796], [-0.008, 0.62, 17.883], [-0.023, 6.715, 17.852], [-3.914, 9.448, 17.904], [1.543, 2.866, 17.946], [-3.964, 3.802, 18.006], [-5.419, 4.817, 18.019], [2.122, 5.223, 18.729], [-1.942, 8.214, 18.981], [-5.508, 6.301, 18.823], [-1.321, 3.239, 18.894], [-2.625, 4.264, 18.942], [-6.894, 7.212, 18.716], [-3.998, 9.576, 19.656], [0.051, 6.704, 19.599], [-4.087, 3.731, 19.751], [0.04, 0.684, 19.673], [-2.639, 5.814, 19.634], [1.531, 2.79, 19.701], [-5.453, 4.804, 19.771], [-1.352, 1.676, 19.619], [-4.084, 6.738, 19.674], [0.147, 3.784, 19.633], [-3.993, 5.221, 20.632], [0.078, 2.244, 20.531], [-4.143, 11.092, 20.534], [0.072, 8.182, 20.58], [-5.444, 9.232, 20.554], [-1.31, 6.24, 20.566], [-4.065, 8.132, 20.618], [0.164, 5.232, 20.523], [-2.645, 10.182, 20.624], [1.479, 7.102, 20.513], [-1.975, 3.736, 21.448], [-6.134, 6.7, 21.421], [2.856, 4.718, 21.61], [-1.292, 7.688, 21.589], [-2.661, 8.671, 21.576], [1.485, 5.705, 21.595], [0.097, 2.244, 22.297], [-4.03, 5.227, 22.37], [-4.098, 8.059, 22.38], [0.029, 5.113, 22.322], [-2.586, 10.223, 22.388], [1.557, 7.285, 22.313], [-5.499, 9.051, 22.326], [-1.373, 6.116, 22.346], [-3.976, 11.219, 22.325], [0.154, 8.286, 22.354], [-4.071, 9.649, 23.099], [0.103, 6.703, 23.058], [0.02, 3.684, 23.273], [-4.144, 6.666, 23.372], [-1.283, 1.841, 23.294], [-5.43, 4.831, 23.334], [0.204, 0.811, 23.28], [-3.979, 3.76, 23.341], [1.491, 2.63, 23.281], [-2.664, 5.628, 23.346]]}, "structure_relaxed_in_r2scan": {"lattice_angstrom": [[4.154, 5.92, 0.0], [-8.308, 5.92, 0.0], [0.262, 0.47, 41.732]], "species": ["Y", "Y", "B", "B", "B", "B", "B", "B", "B", "B", "B", "B", "B", "B", "B", "B", "B", "B", "B", "B", "B", "B", "B", "B", "B", "B", "Y", "Y", "B", "B", "Y", "In", "As", "In", "As", "As", "As", "As", "Ga", "As", "Ga", "Ga", "As", "In", "As", "In", "As", "In", "Ga", "Ga", "Ga", "As", "As", "As", "As", "In", "As", "In", "As", "In", "Ga", "As", "Ga", "As", "Ga", "As", "As", "In", "As", "In", "As", "In", "Ga", "As", "Ga", "As", "Ga", "As", "As", "In", "As", "In", "As", "In", "Ga", "As", "Ga", "As", "Ga", "As", "As", "As", "As", "In", "In", "In", "Ga", "Ga", "Ga", "As", "As", "As", "As", "In", "In", "As", "As", "In", "Ga", "Ga", "As", "As", "Ga", "As", "B", "B", "B", "B", "B", "B", "B", "B", "B", "B", "B", "Y", "Y", "B", "B", "B", "B", "B", "B", "B", "B", "B", "B", "B", "B", "B", "B", "B", "B", "B", "B", "B", "B", "B", "B", "Y", "Y", "B", "B", "B", "B", "B", "B", "B", "B", "B", "B", "B", "B", "B", "B", "B", "B", "B", "B", "B", "B", "B", "B", "B", "B", "Y", "Y", "B", "B", "B", "B", "B", "B", "B", "B", "B", "B", "B", "B", "B", "B", "B", "B", "B", "B", "B", "B", "B", "B", "B", "B"], "cartesian_positions_angstrom": [[1.943, 4.66, -17.728], [-2.233, 7.635, -17.701], [-1.541, 2.695, -17.372], [-2.891, 3.658, -17.345], [-7.045, 6.632, -17.352], [-5.695, 5.67, -17.348], [-0.162, 6.179, -17.065], [-4.271, 9.075, -16.987], [-0.06, 3.276, -16.618], [-1.589, 9.99, -16.593], [1.351, 2.301, -16.613], [-2.834, 5.269, -16.58], [3.946, 6.04, -16.576], [-0.197, 8.98, -16.533], [2.543, 7.047, -16.548], [-4.24, 6.266, -16.512], [0.006, 4.87, -16.029], [-4.416, 10.379, -15.925], [-1.374, 5.848, -15.947], [-3.004, 9.393, -15.862], [1.049, 6.426, -15.94], [-0.346, 7.386, -15.825], [-4.175, 7.852, -15.807], [-5.547, 8.868, -15.838], [-4.256, 4.664, -15.735], [-0.116, 1.7, -15.731], [-6.379, 6.0, -14.921], [-2.095, 3.277, -14.906], [-0.172, 5.992, -14.697], [-4.253, 9.277, -14.602], [2.474, 5.622, -14.097], [1.05, 2.718, -13.674], [-4.232, 4.524, -13.585], [-1.966, 8.656, -13.514], [-0.354, 4.825, -13.033], [-4.395, 9.622, -12.557], [2.147, 7.42, -11.734], [-6.338, 7.217, -11.532], [-4.178, 5.971, -11.483], [-2.02, 7.209, -11.35], [-4.194, 11.766, -11.288], [0.185, 6.056, -11.061], [-4.16, 4.554, -9.432], [-2.045, 2.976, -9.504], [-4.221, 10.472, -9.223], [-6.236, 8.803, -9.386], [0.048, 4.532, -9.196], [-2.126, 8.929, -9.364], [-4.139, 5.896, -7.29], [-4.186, 11.865, -7.211], [0.015, 5.953, -7.201], [2.072, 7.344, -7.339], [-2.075, 7.296, -7.297], [-6.229, 7.247, -7.276], [-4.154, 4.557, -5.193], [-2.077, 8.88, -5.193], [-4.154, 10.478, -5.193], [-6.231, 8.88, -5.193], [0.0, 4.557, -5.193], [-2.077, 2.96, -5.193], [-4.154, 5.92, -3.116], [-2.077, 7.283, -3.116], [-8.308, 5.92, -3.116], [-6.231, 7.283, -3.116], [0.0, 5.92, -3.116], [2.077, 7.283, -3.116], [-4.154, 4.557, -1.038], [-2.077, 8.88, -1.038], [-4.154, 10.478, -1.038], [-6.231, 8.88, -1.038], [0.0, 4.557, -1.038], [-2.077, 2.96, -1.038], [-4.154, 5.92, 1.038], [-2.077, 7.283, 1.038], [-8.308, 5.92, 1.038], [-6.231, 7.283, 1.038], [0.0, 5.92, 1.038], [2.077, 7.283, 1.038], [-4.154, 4.557, 3.116], [-2.077, 8.88, 3.116], [-4.154, 10.478, 3.116], [-6.231, 8.88, 3.116], [0.0, 4.557, 3.116], [-2.077, 2.96, 3.116], [-4.154, 5.92, 5.193], [-2.077, 7.283, 5.193], [-8.308, 5.92, 5.193], [-6.231, 7.283, 5.193], [0.0, 5.92, 5.193], [2.077, 7.283, 5.193], [-4.176, 4.552, 7.259], [-4.147, 10.496, 7.253], [-0.01, 4.551, 7.236], [-6.228, 8.891, 7.278], [-2.086, 2.952, 7.288], [-2.098, 8.864, 7.3], [-4.198, 5.922, 9.325], [-4.139, 11.918, 9.284], [-0.035, 5.827, 9.356], [2.041, 7.256, 9.345], [-6.226, 7.356, 9.405], [-2.105, 7.237, 9.361], [-4.217, 4.441, 11.324], [-6.317, 9.195, 11.322], [-1.979, 3.025, 11.348], [-0.075, 4.807, 11.542], [-4.047, 10.524, 11.313], [-2.1, 8.713, 11.526], [-4.307, 11.656, 13.459], [-4.042, 5.313, 13.569], [-1.79, 1.639, 13.644], [-2.505, 7.263, 13.759], [0.189, 3.004, 14.816], [-6.19, 7.986, 13.72], [-0.925, 6.795, 15.066], [0.926, 6.875, 15.022], [-3.352, 8.602, 15.094], [-3.913, 10.391, 15.073], [-4.619, 4.243, 15.277], [-5.034, 8.937, 15.24], [-0.071, 5.232, 15.339], [-0.182, 8.331, 15.512], [-2.208, 9.825, 15.508], [2.906, 4.588, 15.938], [1.536, 5.555, 15.933], [-2.119, 3.573, 16.107], [-6.154, 6.466, 16.096], [-1.25, 7.574, 16.609], [-2.573, 8.575, 16.62], [-4.161, 8.002, 16.751], [-1.236, 5.887, 16.745], [-4.123, 4.988, 16.895], [1.44, 6.963, 16.967], [0.262, 5.154, 17.077], [-4.028, 10.991, 16.932], [-5.461, 9.04, 16.967], [0.025, 2.266, 16.957], [-2.557, 10.151, 17.189], [0.209, 8.171, 17.184], [-4.109, 6.528, 17.729], [-2.656, 5.5, 17.725], [-1.336, 1.6, 17.812], [0.203, 3.702, 17.952], [0.145, 0.675, 17.779], [-0.073, 6.679, 17.889], [-3.942, 9.428, 17.857], [1.514, 2.586, 17.829], [-3.965, 3.686, 18.004], [-5.387, 4.714, 18.022], [2.222, 5.101, 18.779], [-1.915, 8.138, 18.986], [-5.416, 6.176, 18.886], [-1.258, 3.135, 18.714], [-2.553, 4.14, 18.836], [-6.781, 7.069, 18.803], [-4.009, 9.531, 19.614], [0.065, 6.632, 19.64], [-3.98, 3.661, 19.738], [0.111, 0.632, 19.642], [-2.595, 5.659, 19.628], [1.524, 2.69, 19.635], [-5.409, 4.646, 19.747], [-1.306, 1.636, 19.632], [-3.984, 6.674, 19.64], [0.103, 3.678, 19.7], [-4.003, 5.173, 20.618], [0.114, 2.153, 20.574], [-4.068, 11.042, 20.51], [0.133, 8.13, 20.586], [-5.444, 9.114, 20.523], [-1.3, 6.126, 20.569], [-4.015, 8.075, 20.567], [0.148, 5.13, 20.554], [-2.618, 10.058, 20.584], [1.521, 7.061, 20.514], [-1.936, 3.649, 21.489], [-6.118, 6.613, 21.464], [2.873, 4.645, 21.525], [-1.262, 7.605, 21.566], [-2.63, 8.582, 21.574], [1.524, 5.615, 21.534], [0.127, 2.156, 22.326], [-4.013, 5.147, 22.351], [-4.075, 7.985, 22.346], [0.087, 5.057, 22.349], [-2.575, 10.15, 22.355], [1.576, 7.175, 22.317], [-5.471, 9.001, 22.329], [-1.339, 6.032, 22.332], [-3.995, 11.123, 22.33], [0.18, 8.201, 22.343], [-4.009, 9.545, 23.099], [0.101, 6.647, 23.055], [0.07, 3.631, 23.281], [-4.095, 6.597, 23.328], [-1.277, 1.728, 23.284], [-5.415, 4.732, 23.298], [0.176, 0.69, 23.292], [-3.968, 3.674, 23.32], [1.526, 2.6, 23.279], [-2.636, 5.56, 23.315]]}}], "notes_on_the_results": {"why_null": "Values of interface_energy_J_per_m2 and interface_energy_with_no_reservoir_J_per_m2 that aren't known to be sound are left out.", "notes": ["at electron barriers under 0.17 eV the Fermi level is inside r²SCAN's own conduction band, whose electrons may hold the barrier up", "the search could add or remove atoms at the chemical potentials given, as if from a reservoir", "the calculated gap is 0.2 to 0.4 eV narrower than the measured one"]}, "run_times": ["structure search with the learned potential PET-MAD (201 atoms): 708 s on 16 vCPUs (Intel Xeon).", "r²SCAN relaxation of a contact's cell in our DFT code (201 atoms): 1,244 s on 16 vCPUs (Intel Xeon).", "r²SCAN single point of a contact's cell in our DFT code (201 atoms): 143 s on 32 vCPUs (AMD EPYC).", "r²SCAN single point of the bulk semiconductor in our DFT code (4 atoms): 7 s on 16 vCPUs (Intel Xeon).", "r²SCAN single points of the bulk references in our DFT code, 6 runs (1 to 13 atoms): 4 to 9 s each on 8 vCPUs (AMD EPYC, Intel Xeon).", "r²SCAN single points of the bulk references in our DFT code (2 atoms): 5 s on 16 vCPUs (AMD EPYC)."]}